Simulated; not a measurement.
{"series": "H that leaves one passivated site, to end in a back bond (at H164, a dangling bond on Si, backed by two C and one N) in a stack of nitrided SiO₂ on 4H-SiC(11-20), by the charge", "what_changes": "the charge", "about": "These values are gathered from the members' own records, and the series may have further members that aren't given here. A pair of members is compared in the methods that have both. The methods disagree on it if two put it in opposite orders, each by more than any stated margin, and it's otherwise too close to tell if one is within that margin. Signs are counted likewise. A percentage is null where the mean size is within the margin. Agreement between methods doesn't show that they're right.", "quantities": [{"quantity": "the reverse barrier, in eV", "methods_and_checks": ["Plane-wave PAW DFT, with waves that fade out about a cutoff of 510 eV and end at 561, the one k-point (¼, ¼, ¼) and 0.01 eV of Gaussian smearing. A learned potential proposed each route, and r²SCAN and HSE06 each relaxed its ends and its elastic band, unless a member's note says otherwise. The other hybrids are single points on HSE06's path, and the other functionals on r²SCAN's. Each member has its own lowest route, so the partner atoms can differ, as well as what the series changes. A route has a start and an end. Each is this route's own local minimum, with the reactants or the products side by side, and their lowest form can lie well under it. Against 10 measured activation energies of H₂'s reaction with dangling bonds and of the H's loss, with zero-point terms, HSE06 was 0.35 eV off on average (16% of their size). That missed our marks, but beat predicting no change between like cases. The others' mean misses were: HISS 0.36 eV (17%), r²SCAN 0.39 eV (18%). At the Si and Ge of a channel, its barriers counted from H₂ in the gas were on average 0.33 eV too low (21%), and its energies to free an H atom 0.48 eV too high (18%). Some of the measured barriers count from H₂ dissolved in the oxide, which could move that first error by 0.1 eV (6%) either way. Those are all in Si, SiGe, SiC or SiO₂, and no other material's, passivant's or step's energy was checked."], "members": [{"member": "−1", "note": "It breaks Si1–C8 and Si1–H252. It forms C8–H252. In HSE06 and r²SCAN H252 ends on C8 alone, and not midway in a bond.", "HSE06": 0.33, "HISS": 0.37, "r²SCAN": 0.27}, {"member": "no added charge", "note": "It breaks Si1–C8. It forms C8–H252.", "HSE06": 0.47, "HISS": 0.54, "r²SCAN": 0.38, "RPBE": 0.4}], "agreement": {"margin": 0.05, "all methods": {"on_each_member's_sign": {"agree": 2, "disagree": 0}, "on_each_pair's_order": {"agree": 1, "disagree": 0}}, "HISS against HSE06": {"on_each_member's_sign": {"agree": 2, "disagree": 0}, "on_each_pair's_order": {"agree": 1, "disagree": 0}, "mean_difference": 0.055, "mean_absolute_difference_as_percent_of_the_mean_size": 13.8, "mean_absolute_difference_in_changes_between_members_as_percent_of_their_mean_size": 21.4}, "r²SCAN against HSE06": {"on_each_member's_sign": {"agree": 2, "disagree": 0}, "on_each_pair's_order": {"agree": 1, "disagree": 0}, "mean_difference": -0.075, "mean_absolute_difference_as_percent_of_the_mean_size": 18.7, "mean_absolute_difference_in_changes_between_members_as_percent_of_their_mean_size": 21.4}}}, {"quantity": "the top's height over the separated reactants, with the site neutral, any molecule in the gas and any carrier at the band edge of 4H-SiC, in eV", "methods_and_checks": ["Plane-wave PAW DFT, with waves that fade out about a cutoff of 510 eV and end at 561, the one k-point (¼, ¼, ¼) and 0.01 eV of Gaussian smearing. A learned potential proposed each route, and r²SCAN and HSE06 each relaxed its ends and its elastic band, unless a member's note says otherwise. The other hybrids are single points on HSE06's path, and the other functionals on r²SCAN's. Each member has its own lowest route, so the partner atoms can differ, as well as what the series changes. A route has a start and an end. Each is this route's own local minimum, with the reactants or the products side by side, and their lowest form can lie well under it. Against 10 measured activation energies of H₂'s reaction with dangling bonds and of the H's loss, with zero-point terms, HSE06 was 0.35 eV off on average (16% of their size). That missed our marks, but beat predicting no change between like cases. The others' mean misses were: HISS 0.36 eV (17%), r²SCAN 0.39 eV (18%). At the Si and Ge of a channel, its barriers counted from H₂ in the gas were on average 0.33 eV too low (21%), and its energies to free an H atom 0.48 eV too high (18%). Some of the measured barriers count from H₂ dissolved in the oxide, which could move that first error by 0.1 eV (6%) either way. Those are all in Si, SiGe, SiC or SiO₂, and no other material's, passivant's or step's energy was checked."], "members": [{"member": "−1", "note": "It breaks Si1–C8 and Si1–H252. It forms C8–H252. In HSE06 and r²SCAN H252 ends on C8 alone, and not midway in a bond.", "HSE06": 3.05, "HISS": 3.11, "r²SCAN": 3.03}, {"member": "no added charge", "note": "It breaks Si1–C8. It forms C8–H252.", "HSE06": 3.17, "HISS": 3.42, "r²SCAN": 3.08, "RPBE": 2.93}], "agreement": {"margin": 0.05, "all methods": {"on_each_member's_sign": {"agree": 2, "disagree": 0}, "on_each_pair's_order": {"agree": 0, "disagree": 0, "too_close_to_tell": 1}}, "HISS against HSE06": {"on_each_member's_sign": {"agree": 2, "disagree": 0}, "on_each_pair's_order": {"agree": 1, "disagree": 0}, "mean_difference": 0.155, "mean_absolute_difference_as_percent_of_the_mean_size": 5.0, "mean_absolute_difference_in_changes_between_members_as_percent_of_their_mean_size": 158.3}, "r²SCAN against HSE06": {"on_each_member's_sign": {"agree": 2, "disagree": 0}, "on_each_pair's_order": {"agree": 0, "disagree": 0, "too_close_to_tell": 1}, "mean_difference": -0.055, "mean_absolute_difference_as_percent_of_the_mean_size": 1.8, "mean_absolute_difference_in_changes_between_members_as_percent_of_their_mean_size": 58.3}}}]}